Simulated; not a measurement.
{"formula": "LiGaTe2", "space_group": "I-42d", "property": "phonon spectrum", "method": {"name": "harmonic phonons by finite displacements in r²SCAN+rVV10", "program": "The DFT code for the forces and phonopy 4.13 for the interpolation, with our own scripts for the force constants and sums", "known_error": "In our tests of r²SCAN on insulators without moments, the highest optical frequency at Γ, without any longitudinal shift, was typically 1.3% from the measured one (91 crystals) and the entropy at 298 K 1.2% (62), with nine in ten within about 6 and 4%, but one soft polar mode was 30% too low."}, "notes": ["The force constants are from frozen waves at 4 distinct wavevectors, on a superlattice that is at least 12 Å across.", "The LO–TO splitting is from Born charges and ε∞ found by perturbation theory with r²SCAN.", "The optical frequencies at Γ are without the shift of the longitudinal modes.", "The sums over the modes are given whether or not the crystal survives to each temperature, and leave out anharmonicity and thermal expansion.", "An instability between the calculated wavevectors could be missed, as could a weak one to a uniform strain.", "The Debye temperature is that of a Debye spectrum with the same mean frequency, and can lie far from the usual one, which rests on the sound waves.", "The dispersion's lines are in the reciprocal axes of the conventional cell, and run from Γ up to the wave that doubles the primitive cell. A point with * is interpolated, which is least sure for the lowest branches, and can make a real mode imaginary. At ζ = 0 the longitudinal modes have their shift for that direction.", "Wavevectors q are in the reciprocal axes of the conventional cell.", "The values leave out spin–orbit coupling.", "The remaining notes are on the crystal's structure and ground state.", "The gap in r²SCAN+rVV10 is typically 20 to 30% too narrow, by our tests.", "With spin–orbit coupling a gap in r²SCAN+rVV10 is usually too narrow, so it needn't be nearer the real one than the gap without."], "structure": {"cell": {"a": 6.335, "c": 11.754}, "sites": [["Li", "4a", 0, 0, 0], ["Ga", "4b", 0, 0, 0.5], ["Te", "8d", 0.2654, 0.25, 0.125]], "relaxed_in": "r²SCAN+rVV10", "starting_structure": "a calculated one from the Materials Project"}, "values": {"has_imaginary_modes": false, "highest_frequency_cm-1": 345, "optical_frequencies_at_gamma_cm-1": [49, 49, 76, 77, 77, 88, 96, 120, 143, 194, 200, 200, 202, 210, 210, 308, 321, 321, 323, 324, 324], "highest_longitudinal_frequency_at_gamma_cm-1": 345, "frequencies_at_zone_boundary_cm-1": {"q = (1/2, 0, 1/2)": [31, 40, 52, 57, 62, 69, 74, 79, 80, 89, 119, 137, 194, 199, 201, 210, 211, 221, 306, 309, 320, 325, 326, 340], "q = (1/2, 1/2, 0)": [39, 39, 41, 41, 52, 52, 72, 72, 101, 101, 133, 133, 198, 198, 210, 210, 212, 212, 313, 313, 324, 324, 330, 330], "q = (0, 0, 1)": [43, 43, 53, 53, 54, 54, 64, 64, 80, 80, 134, 134, 198, 198, 206, 206, 219, 219, 317, 317, 320, 320, 337, 337]}, "dispersion_cm-1": {"(ζ, 0, 0)": {"ζ = 0": [0, 0, 0, 49, 49, 76, 77, 78, 88, 96, 120, 143, 194, 200, 202, 204, 210, 220, 308, 321, 321, 323, 324, 345], "ζ = 1/4*": [23, 25, 36, 50, 55, 65, 76, 80, 89, 91, 120, 140, 193, 200, 201, 205, 211, 220, 306, 316, 321, 323, 325, 344], "ζ = 1/2*": [38, 45, 45, 51, 62, 68, 75, 77, 81, 89, 120, 135, 194, 200, 201, 210, 210, 221, 306, 309, 320, 324, 327, 341], "ζ = 3/4*": [42, 46, 49, 55, 57, 57, 70, 73, 80, 85, 128, 133, 199, 199, 203, 205, 217, 221, 313, 314, 318, 321, 333, 338], "ζ = 1": [43, 43, 53, 53, 54, 54, 64, 64, 80, 80, 134, 134, 198, 198, 206, 206, 219, 219, 317, 317, 320, 320, 337, 337]}, "(ζ, ζ, 0)": {"ζ = 0": [0, 0, 0, 49, 49, 76, 77, 78, 88, 96, 120, 143, 194, 200, 202, 204, 210, 220, 308, 321, 321, 323, 324, 345], "ζ = 1/8*": [16, 19, 27, 50, 52, 70, 74, 81, 88, 94, 120, 142, 194, 200, 202, 204, 211, 220, 307, 319, 321, 322, 325, 344], "ζ = 1/4*": [29, 35, 45, 52, 53, 63, 66, 83, 84, 97, 123, 139, 194, 199, 202, 206, 213, 219, 307, 314, 322, 323, 327, 339], "ζ = 3/8*": [37, 41, 44, 48, 54, 54, 63, 79, 91, 102, 128, 136, 196, 199, 205, 209, 214, 215, 311, 313, 322, 325, 329, 333], "ζ = 1/2": [39, 39, 41, 41, 52, 52, 72, 72, 101, 101, 133, 133, 198, 198, 210, 210, 212, 212, 313, 313, 324, 324, 330, 330]}, "(0, 0, ζ)": {"ζ = 0": [0, 0, 0, 49, 49, 77, 77, 79, 88, 96, 120, 143, 200, 200, 202, 210, 210, 210, 319, 321, 321, 323, 324, 324], "ζ = 1/4*": [13, 13, 23, 50, 50, 75, 75, 77, 82, 98, 122, 142, 199, 199, 203, 210, 212, 212, 319, 319, 319, 322, 327, 327], "ζ = 1/2*": [25, 25, 44, 50, 50, 69, 69, 72, 74, 98, 126, 139, 198, 198, 204, 209, 215, 215, 318, 318, 319, 322, 332, 332], "ζ = 3/4*": [37, 37, 51, 51, 61, 61, 63, 67, 67, 92, 130, 137, 198, 198, 205, 208, 218, 218, 317, 317, 319, 321, 336, 336], "ζ = 1": [43, 43, 53, 53, 54, 54, 64, 64, 80, 80, 134, 134, 198, 198, 206, 206, 219, 219, 317, 317, 320, 320, 337, 337]}}, "density_of_states": {"bin_width_cm-1": 20, "percent_of_modes": [0, 7, 14, 12, 8, 1, 8, 0, 0, 8, 16, 1, 0, 0, 0, 9, 15, 1]}, "mean_frequency_cm-1": 168, "mean_frequency_by_element_cm-1": {"Li": 311, "Ga": 163, "Te": 100}, "debye_temperature_of_the_mean_frequency_K": 323, "widest_gap_cm-1": 84, "branch_groups": [{"branches": 10, "range_cm-1": [0, 106], "kinetic_energy_percent": {"Te": 80, "Ga": 18}}, {"branches": 2, "range_cm-1": [119, 143], "kinetic_energy_percent": {"Te": 97}}, {"branches": 6, "range_cm-1": [193, 221], "kinetic_energy_percent": {"Ga": 69, "Te": 31}}, {"branches": 6, "range_cm-1": [305, 345], "kinetic_energy_percent": {"Li": 96}}], "zero_point_energy_meV_per_atom": 31.3, "vibrational_free_energy_meV_per_atom": {"50 K": 30, "100 K": 24, "200 K": 1, "298 K": -33, "600 K": -179, "1000 K": -432}, "vibrational_entropy_J_per_K_mol_atoms": {"50 K": 6.9, "100 K": 15.5, "200 K": 28.5, "298 K": 37.4, "600 K": 54.2, "1000 K": 66.8}, "isochoric_heat_capacity_J_per_K_mol_atoms": {"50 K": 9.4, "100 K": 15.7, "200 K": 21.4, "298 K": 23.2, "600 K": 24.5, "1000 K": 24.8}, "isochoric_specific_heat_at_298_K_J_per_g_K": 0.279, "mean_on_site_force_constant_N_per_m": {"Li": 41, "Ga": 130, "Te": 105}, "rms_displacement_along_one_axis_at_298_K_Å": {"Li": 0.168, "Ga": 0.127, "Te": 0.129}, "rms_displacement_along_one_axis_at_0_K_Å": {"Li": 0.095, "Ga": 0.047, "Te": 0.044}, "rms_displacement_by_axis_at_298_K_Å": {"Li": {"c": 0.179, "perpendicular to c": 0.162}, "Ga": {"c": 0.121, "perpendicular to c": 0.129}, "Te": {"c": 0.133, "perpendicular to c": 0.127}}}, "measured": ["Measured: highest zone-centre phonon 340 cm⁻¹ (Raman and infrared spectra)."], "ground_state": {"method": "r²SCAN+rVV10", "program": "dft", "energy_above_hull_meV_per_atom": 0, "magnetic_order": "none"}, "notes_on_the_results": {"notes": ["The zone's boundary is listed only where a wave doubles the cell. The softest mode there has 75% of its kinetic energy on Te and 23% on Ga. Te moves furthest."]}, "run_times": {"this_property": ["r²SCAN+rVV10 single point (8 atoms, 128 k-points): 17 s on 4 vCPUs (AMD EPYC).", "r²SCAN+rVV10 single point, 31 runs: from 10 s (8 atoms, 128 k-points) to 23 s (16 atoms, 64 k-points) on 16 vCPUs (AMD EPYC), summing to 8.8 min.", "r²SCAN DFPT permittivity and Born charges with their ground state (8 atoms, 75 k-points, further k-points of its own for the field's response): 29 s on 4 vCPUs (Intel Xeon 6975P-C).", "phonopy, phonon spectrum and thermal properties from given force constants (8 atoms): 2 s on 4 vCPUs (AMD EPYC).", "phonopy, phonon density of states from given force constants (8 atoms): 2 s on 4 vCPUs (AMD EPYC).", "phonopy, phonon dispersion from given force constants (8 atoms): 1 s on 4 vCPUs (AMD EPYC).", "Together these used 2.4 vCPU-hours."]}}